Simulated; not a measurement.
{"formula": "Zn2Al", "space_group": "P-3m1", "property": "relaxed structure and formation energy", "method": {"name": "r²SCAN", "program": "dft", "known_error": "On alloys and other crystals with few anions or none in our tests, it missed measured formation enthalpies by 0.05 eV per atom and volumes by 1.5% on average. Its competing phases and elements may have used any of our builds. Put on one zero, their energies agreed within 0.13 meV per atom in nine of ten, but about one magnetic run in fifty ended in another state."}, "notes": ["A learned potential took the relaxation's first steps, and DFT finished it. No distortion of lower symmetry was looked for, except any that an order of spins or orbitals brings, so the crystal may be unstable against one.", "The hull is built from a list of measured and predicted phases of these elements, in the same method. Most of those were relaxed by a learned potential and then loosely by DFT, which in a few left the potential's cell as it was.", "The states at the Fermi level are averaged over about 0.1 eV.", "The formation energy is relative to hcp Zn and fcc Al."], "structure": {"cell": {"a": 2.798, "c": 6.6}, "sites": [["Zn", "2d", "1/3", "2/3", 0.3373], ["Al", "1a", 0, 0, 0]], "relaxed_in": "r²SCAN", "before_relaxation": {"source": "a calculated one from the Alexandria database", "space_group": "P-3m1", "cell": {"a": 2.813, "c": 6.858}, "sites": [["Zn", "2d", "1/3", "2/3", 0.3349], ["Al", "1a", 0, 0, 0]]}}, "values": {"formation_energy_eV_per_atom": 0.023, "energy_above_hull_meV_per_atom": 23, "cohesive_energy_eV_per_atom": 2.16, "band_gap_eV": 0.0, "states_at_fermi_level_per_eV_per_atom": 0.24, "unenhanced_sommerfeld_coefficient_mJ_per_K2_per_mol_of_atoms": 0.56, "density_g_per_cm3": 5.85, "volume_Å3_per_atom": 14.91, "magnetic_order": "none", "dimensions_of_bonding": 3, "is_polar": false, "nearest_neighbours_Å": {"Zn–Zn": 2.69, "Zn–Al": 2.75}, "neighbours": {"Zn": "9 Zn (3 at 2.69 and 6 at 2.80 Å) and 3 Al at 2.75 Å [cuboctahedron]", "Al": "6 Zn at 2.75 Å and 6 Al at 2.80 Å [cuboctahedron]"}, "lowest_mixture_of_other_formulas": [{"formula": "Zn", "share_of_atoms": 0.667}, {"formula": "Al", "share_of_atoms": 0.333}], "energy_above_that_mixture_meV_per_atom": 23}, "notes_on_the_results": {"notes": ["Another structure of this formula, one from Alexandria in space group I4_1/amd, lies 19 meV per atom above the crystal.", "No lower state came from starting with parallel spins."]}, "run_times": {"relaxation_and_ground_state": ["The learned potential PET-MAD, first guess at the structure, which DFT may not use (3 atoms): 10 s on 4 vCPUs (AMD EPYC).", "r²SCAN single point, 4 runs (3 atoms): from 5 s (864 k-points, light settings) to 6 s (864 k-points, spin-polarised, light settings) on 4 vCPUs (AMD EPYC), summing to 23 s.", "r²SCAN relaxation (3 atoms, 882 k-points, 8 steps): 12 s on 4 vCPUs (AMD EPYC).", "r²SCAN relaxation (3 atoms, 5,819 k-points, 8 steps): 11 s on 16 vCPUs (AMD EPYC).", "r²SCAN single point with band energies (3 atoms, 1,125 k-points, bands at 449 k-points): 8 s on 4 vCPUs (AMD EPYC).", "Together these used 6.5 vCPU-minutes."]}}